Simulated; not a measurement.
{"pair": "F–Cs", "atomic_numbers": [9, 55], "series": ["Short-range repulsion between F and another atom", "Short-range repulsion between Cs and another atom"], "about": "The energy of two neutral atoms as they're pushed together, over that of the separate atoms in the same method. It sets how an ion scatters and slows in plasma etching, sputtering and implantation. Each value is that of the lowest electronic state found with the nuclei at rest. A real collision can be too fast to stay in that state, and can eject electrons, and in a solid the neighbours change the last few eV.", "method": "All-electron calculations in PySCF, spin-unrestricted, with scalar relativity (spin-free X2C), Gaussian nuclei, density fitting and no spin–orbit coupling. The basis is Dyall's uncontracted all-electron triple-zeta one, to which we added even-tempered diffuse functions, and d and f functions in its gaps. It has no counterpoise correction. Of the functionals, r²SCAN is the main one, and only ωB97M-V has a term for dispersion.", "search": "At each distance r²SCAN searched the spins and the numbers of filled σ, π, δ and φ orbitals, in the like double-zeta basis, with real orbitals and the symmetry C2v. It moved one electron at a time, tried the neighbouring distances' configurations and orbitals, and tried opposite spins on the two atoms. The other methods ranked up to twelve of its configurations within 2 eV of its lowest, in that basis. Its own lowest few and each of theirs were then run in the triple-zeta basis, where each method gives its lowest. They all start from r²SCAN's orbitals, so they can miss a state that it puts higher or lacks, as where Hartree–Fock would part the two spins further, or slide into another of the same symmetry. No solution's stability was tested, so one may be a saddle point, and too high. For each free atom, up to eight within 2 eV were run in every method. A d-block atom was also run from every high-spin filling of its s and d orbitals, and of their hybrids. Under about 100 eV, Hartree–Fock then made a like search of its own for the pair, and gives the lower of its two results. MP2 and CCSD(T) weren't run on that search's states.", "correlated_methods": "CCSD(T) is unrestricted MP2 in the triple-zeta basis, plus the difference between CCSD(T) and MP2 in the double-zeta one, without its highest empty orbitals. For the pair it's the lowest over the configurations that are lowest in r²SCAN, ωB97M-V or MP2. A run with an amplitude over 0.6 has broken down, and isn't counted, for the pair or for an atom. CCSD(T) also needs the same Hartree–Fock determinant in both bases. So under 100 eV it isn't given where a jump in the difference between their MP2 correlation energies suggests otherwise, as at about 0.2% of points. MP2 and CCSD(T) correlate the outer 34 of the 64 electrons, and are given only at distances where a gap still lies between those and the rest. In MP2 tests of four heavy pairs that freeze shallow shells, that raised the repulsion by up to 4% at 20 to 110 eV, and by up to 16% at a few eV.", "formulas": "ZBL, Kr–C and Molière aren't calculations of this pair. They're the general screened Coulomb formulas that simulators of sputtering and implantation use, with the last two on Firsov's screening length, as in SDTrimSP's manual (Mutzke et al., report IPP 2019-02).", "numerical_checks": "A sample of 89 pairs was searched again, about twice as widely. Atoms with open d shells are the hardest to search, and there is one such atom in 39 of those pairs, and two in 14. Of the sample's 1845 distances, the second search was over 0.05 eV lower at 5 (at worst by 0.08 eV, for Mg–La at 2.2 Å, or 4% of its energy of 2.11 eV), and the first at 4 (at worst by 0.12 eV, for Br–Zr at 2 Å, or 7.1% of its energy of -1.67 eV). At 24 test geometries of 12 pairs, a much finer grid, exact integrals on the same density, and dropping fewer nearly dependent functions each moved r²SCAN's repulsion by at most 0.004 eV, and at most 0.7%.", "lab_check": "This sort of pair hasn't been checked against measurements, which we have only for pairs of noble gases. Pairs of noble gases missed our check against 26 curves of 14 pairs, which were fitted to the scattering of fast beams between 1954 and 1974, and mostly come from one review (Leonas, Sov. Phys. Usp. 15, 266 (1973)). At the middles of those curves, from 0.4 to 78 eV, r²SCAN's closest approach is off by a mean 5.4% (the mark was 5%, the signed mean is +3.7% and the worst 13%), CCSD(T)'s by 5.4% and the ZBL formula's by 9.7%. In its changes between pairs, of a mean 0.61 Å, r²SCAN is off by 21% (the mark was a third), with the right sign in 219 of the 222 over 0.1 Å.", "free_atoms_in_r²SCAN": {"F": {"spin": 1, "highest_filled_level_eV": -10.77}, "Cs": {"spin": 1, "highest_filled_level_eV": -2.32}}, "energies_eV": [{"distance_Å": 0.2, "r²SCAN": 8861.4, "LDA": 8845.1, "PBE0": 8859.2, "ωB97M-V": 8862.7, "Hartree–Fock": 8876.0, "MP2": 8868.2, "CCSD(T)": 8869.3, "ZBL": 8990.4, "Kr–C": 8722.7, "Molière": 8475.0}, {"distance_Å": 0.25, "r²SCAN": 5456.4, "LDA": 5442.4, "PBE0": 5455.0, "ωB97M-V": 5457.8, "Hartree–Fock": 5470.0, "MP2": 5461.5, "CCSD(T)": 5462.8, "ZBL": 5560.6, "Kr–C": 5427.4, "Molière": 5390.0}, {"distance_Å": 0.3, "r²SCAN": 3613.4, "LDA": 3600.9, "PBE0": 3612.2, "ωB97M-V": 3614.8, "Hartree–Fock": 3625.5, "MP2": 3617.8, "CCSD(T)": 3618.8, "ZBL": 3639.1, "Kr–C": 3573.8, "Molière": 3661.1}, {"distance_Å": 0.35, "r²SCAN": 2520.3, "LDA": 2509.0, "PBE0": 2519.6, "ωB97M-V": 2522.2, "Hartree–Fock": 2533.3, "MP2": 2525.3, "CCSD(T)": 2526.3, "ZBL": 2483.3, "Kr–C": 2449.5, "Molière": 2603.2}, {"distance_Å": 0.4, "r²SCAN": 1799.4, "LDA": 1789.8, "PBE0": 1798.7, "ωB97M-V": 1801.1, "Hartree–Fock": 1809.8, "MP2": 1803.8, "CCSD(T)": 1804.3, "ZBL": 1751.0, "Kr–C": 1730.8, "Molière": 1912.3}, {"distance_Å": 0.45, "r²SCAN": 1301.0, "LDA": 1292.5, "PBE0": 1300.4, "ωB97M-V": 1302.5, "Hartree–Fock": 1310.3, "MP2": 1304.9, "CCSD(T)": 1305.5, "ZBL": 1267.7, "Kr–C": 1253.1, "Molière": 1438.3}, {"distance_Å": 0.5, "r²SCAN": 958.0, "LDA": 950.8, "PBE0": 957.5, "ωB97M-V": 959.3, "Hartree–Fock": 965.7, "MP2": 961.0, "CCSD(T)": 961.4, "ZBL": 937.9, "Kr–C": 925.7, "Molière": 1101.0}, {"distance_Å": 0.6, "r²SCAN": 552.6, "LDA": 546.3, "PBE0": 552.1, "ωB97M-V": 553.3, "Hartree–Fock": 559.7, "MP2": 554.7, "CCSD(T)": 555.1, "ZBL": 540.4, "Kr–C": 530.4, "Molière": 669.6}, {"distance_Å": 0.7, "r²SCAN": 341.0, "LDA": 335.7, "PBE0": 340.5, "ωB97M-V": 341.5, "Hartree–Fock": 347.1, "MP2": 342.3, "CCSD(T)": 342.8, "ZBL": 327.9, "Kr–C": 319.8, "Molière": 421.3}, {"distance_Å": 0.8, "r²SCAN": 212.1, "LDA": 207.9, "PBE0": 212.0, "ωB97M-V": 212.7, "Hartree–Fock": 218.2, "MP2": 213.3, "CCSD(T)": 213.9, "ZBL": 206.8, "Kr–C": 200.4, "Molière": 271.2}, {"distance_Å": 0.9, "r²SCAN": 128.7, "LDA": 125.4, "PBE0": 128.6, "ωB97M-V": 129.2, "Hartree–Fock": 133.5, "MP2": 129.5, "CCSD(T)": 130.0, "ZBL": 134.4, "Kr–C": 129.4, "Molière": 177.5}, {"distance_Å": 1.0, "r²SCAN": 77.02, "LDA": 74.39, "PBE0": 76.95, "ωB97M-V": 77.33, "Hartree–Fock": 80.81, "MP2": 77.48, "CCSD(T)": 77.84, "ZBL": 89.47, "Kr–C": 85.49, "Molière": 117.7}, {"distance_Å": 1.1, "r²SCAN": 45.78, "LDA": 43.59, "PBE0": 45.73, "ωB97M-V": 45.98, "Hartree–Fock": 48.97, "MP2": 46.07, "CCSD(T)": 46.37, "ZBL": 60.78, "Kr–C": 57.48, "Molière": 78.82}, {"distance_Å": 1.2, "r²SCAN": 26.97, "LDA": 25.08, "PBE0": 26.94, "ωB97M-V": 27.1, "Hartree–Fock": 29.84, "MP2": 27.18, "CCSD(T)": 27.44, "ZBL": 42.02, "Kr–C": 39.18, "Molière": 53.24}, {"distance_Å": 1.3, "r²SCAN": 15.52, "LDA": 13.84, "PBE0": 15.51, "ωB97M-V": 15.6, "Hartree–Fock": 18.22, "MP2": 15.68, "CCSD(T)": 15.93, "ZBL": 29.52, "Kr–C": 27.0, "Molière": 36.21}, {"distance_Å": 1.4, "r²SCAN": 8.372, "LDA": 6.849, "PBE0": 8.392, "ωB97M-V": 8.422, "Hartree–Fock": 11.0, "MP2": 8.506, "CCSD(T)": 8.759, "ZBL": 21.05, "Kr–C": 18.77, "Molière": 24.77}, {"distance_Å": 1.5, "r²SCAN": 3.74, "LDA": 2.341, "PBE0": 3.786, "ωB97M-V": 3.781, "Hartree–Fock": 6.338, "MP2": 3.837, "CCSD(T)": 4.107, "ZBL": 15.2, "Kr–C": 13.14, "Molière": 17.04}, {"distance_Å": 1.6, "r²SCAN": 0.623, "LDA": -0.676, "PBE0": 0.695, "ωB97M-V": 0.662, "Hartree–Fock": 3.194, "MP2": 0.676, "CCSD(T)": 0.968, "ZBL": 11.12, "Kr–C": 9.255, "Molière": 11.77}, {"distance_Å": 1.8, "r²SCAN": -3.005, "LDA": -4.141, "PBE0": -2.891, "ωB97M-V": -2.973, "Hartree–Fock": -0.537, "MP2": -3.031, "CCSD(T)": -2.713, "ZBL": 6.151, "Kr–C": 4.654, "Molière": 5.679}, {"distance_Å": 2.0, "r²SCAN": -4.664, "LDA": -5.659, "PBE0": -4.516, "ωB97M-V": -4.65, "Hartree–Fock": -2.339, "MP2": -4.739, "CCSD(T)": -4.424, "ZBL": 3.536, "Kr–C": 2.374, "Molière": 2.775}], "closest_approach": {"about": "The turning point of a head-on collision with that energy in the centre-of-mass frame, by interpolating each method's energies.", "values": [{"energy_eV": 1, "distance_Å": {"r²SCAN": 1.585, "LDA": 1.54, "PBE0": 1.588, "ωB97M-V": 1.587, "Hartree–Fock": 1.699, "MP2": 1.588, "CCSD(T)": 1.599, "ZBL": 2.502, "Kr–C": 2.262, "Molière": 2.29}, "formulas'_errors_in_%_of_r²SCAN's_distance": {"ZBL": 57.8, "Kr–C": 42.6, "Molière": 44.4}, "of_the_methods_but_Hartree–Fock": {"spread_in_%_of_r²SCAN's_distance": 3.7, "against_ZBL": "all stop the atoms closer together"}}, {"energy_eV": 3, "distance_Å": {"r²SCAN": 1.52, "LDA": 1.483, "PBE0": 1.522, "ωB97M-V": 1.522, "Hartree–Fock": 1.608, "MP2": 1.523, "CCSD(T)": 1.531, "ZBL": 2.062, "Kr–C": 1.93, "Molière": 1.978}, "formulas'_errors_in_%_of_r²SCAN's_distance": {"ZBL": 35.6, "Kr–C": 26.9, "Molière": 30.1}, "of_the_methods_but_Hartree–Fock": {"spread_in_%_of_r²SCAN's_distance": 3.2, "against_ZBL": "all stop the atoms closer together"}}, {"energy_eV": 10, "distance_Å": {"r²SCAN": 1.373, "LDA": 1.349, "PBE0": 1.373, "ωB97M-V": 1.374, "Hartree–Fock": 1.418, "MP2": 1.375, "CCSD(T)": 1.379, "ZBL": 1.635, "Kr–C": 1.578, "Molière": 1.644}, "formulas'_errors_in_%_of_r²SCAN's_distance": {"ZBL": 19.1, "Kr–C": 14.9, "Molière": 19.8}, "of_the_methods_but_Hartree–Fock": {"spread_in_%_of_r²SCAN's_distance": 2.2, "against_ZBL": "all stop the atoms closer together"}}, {"energy_eV": 30, "distance_Å": {"r²SCAN": 1.18, "LDA": 1.168, "PBE0": 1.18, "ωB97M-V": 1.181, "Hartree–Fock": 1.199, "MP2": 1.181, "CCSD(T)": 1.183, "ZBL": 1.295, "Kr–C": 1.271, "Molière": 1.349}, "formulas'_errors_in_%_of_r²SCAN's_distance": {"ZBL": 9.8, "Kr–C": 7.7, "Molière": 14.3}, "of_the_methods_but_Hartree–Fock": {"spread_in_%_of_r²SCAN's_distance": 1.3, "against_ZBL": "all stop the atoms closer together"}}, {"energy_eV": 100, "distance_Å": {"r²SCAN": 0.949, "LDA": 0.944, "PBE0": 0.949, "ωB97M-V": 0.95, "Hartree–Fock": 0.958, "MP2": 0.951, "CCSD(T)": 0.951, "ZBL": 0.972, "Kr–C": 0.962, "Molière": 1.04}, "formulas'_errors_in_%_of_r²SCAN's_distance": {"ZBL": 2.4, "Kr–C": 1.3, "Molière": 9.6}, "of_the_methods_but_Hartree–Fock": {"spread_in_%_of_r²SCAN's_distance": 0.8, "against_ZBL": "all stop the atoms closer together"}}, {"energy_eV": 300, "distance_Å": {"r²SCAN": 0.727, "LDA": 0.724, "PBE0": 0.727, "ωB97M-V": 0.727, "Hartree–Fock": 0.731, "MP2": 0.728, "CCSD(T)": 0.728, "ZBL": 0.719, "Kr–C": 0.713, "Molière": 0.777}, "formulas'_errors_in_%_of_r²SCAN's_distance": {"ZBL": -1.1, "Kr–C": -1.9, "Molière": 6.8}, "of_the_methods_but_Hartree–Fock": {"spread_in_%_of_r²SCAN's_distance": 0.7, "against_ZBL": "all stop the atoms farther apart"}}, {"energy_eV": 1000, "distance_Å": {"r²SCAN": 0.4928, "LDA": 0.4916, "PBE0": 0.4927, "ωB97M-V": 0.493, "Hartree–Fock": 0.4941, "MP2": 0.4933, "CCSD(T)": 0.4934, "ZBL": 0.4891, "Kr–C": 0.487, "Molière": 0.519}, "formulas'_errors_in_%_of_r²SCAN's_distance": {"ZBL": -0.8, "Kr–C": -1.2, "Molière": 5.3}, "of_the_methods_but_Hartree–Fock": {"spread_in_%_of_r²SCAN's_distance": 0.4, "against_ZBL": "all stop the atoms farther apart"}}, {"energy_eV": 3000, "distance_Å": {"r²SCAN": 0.3252, "LDA": 0.3247, "PBE0": 0.3252, "ωB97M-V": 0.3253, "Hartree–Fock": 0.3258, "MP2": 0.3254, "CCSD(T)": 0.3255, "ZBL": 0.3247, "Kr–C": 0.3226, "Molière": 0.3285}, "formulas'_errors_in_%_of_r²SCAN's_distance": {"ZBL": -0.2, "Kr–C": -0.8, "Molière": 1.0}, "of_the_methods_but_Hartree–Fock": {"spread_in_%_of_r²SCAN's_distance": 0.3, "against_ZBL": "they disagree on the sign"}}]}, "momentum_transfer_cross_section": {"about": "The classical scattering integral of 1 − cos θ over the impact area, at that energy in the centre-of-mass frame, by our own quadrature. A calculated curve counts only where it's positive, so the pair's attraction is left out. The nuclear stopping is the energy that the moving atom loses to one at rest, integrated over the impact area, and so is that area times half its loss in a head-on collision. It's for the elements' mean masses, and leaves out electronic stopping.", "values": [{"energy_eV": 100, "area_Å²": {"r²SCAN": 3.28, "LDA": 3.24, "PBE0": 3.28, "ωB97M-V": 3.28, "Hartree–Fock": 3.33, "MP2": 3.28, "CCSD(T)": 3.29, "ZBL": 3.55, "Kr–C": 3.47, "Molière": 4.01}, "formulas'_errors_in_%_of_r²SCAN's_area": {"ZBL": 8.4, "Kr–C": 5.9, "Molière": 22.4}, "nuclear_stopping": {"F on Cs": {"energy_in_the_laboratory_eV": 114, "eV_Å²": {"r²SCAN": 82.0, "ZBL": 88.8}}, "Cs on F": {"energy_in_the_laboratory_eV": 800, "eV_Å²": {"r²SCAN": 574.0, "ZBL": 622.0}}}}, {"energy_eV": 300, "area_Å²": {"r²SCAN": 2.04, "LDA": 2.02, "PBE0": 2.04, "ωB97M-V": 2.04, "Hartree–Fock": 2.06, "MP2": 2.04, "CCSD(T)": 2.05, "ZBL": 2.01, "Kr–C": 1.98, "Molière": 2.34}, "formulas'_errors_in_%_of_r²SCAN's_area": {"ZBL": -1.3, "Kr–C": -2.9, "Molière": 15.1}, "nuclear_stopping": {"F on Cs": {"energy_in_the_laboratory_eV": 343, "eV_Å²": {"r²SCAN": 153.0, "ZBL": 151.0}}, "Cs on F": {"energy_in_the_laboratory_eV": 2399, "eV_Å²": {"r²SCAN": 1070.0, "ZBL": 1060.0}}}}, {"energy_eV": 1000, "area_Å²": {"r²SCAN": 1.0, "LDA": 0.994, "PBE0": 1.0, "ωB97M-V": 1.0, "Hartree–Fock": 1.01, "MP2": 1.0, "CCSD(T)": 1.0, "ZBL": 0.976, "Kr–C": 0.966, "Molière": 1.13}, "formulas'_errors_in_%_of_r²SCAN's_area": {"ZBL": -2.5, "Kr–C": -3.5, "Molière": 12.6}, "nuclear_stopping": {"F on Cs": {"energy_in_the_laboratory_eV": 1143, "eV_Å²": {"r²SCAN": 250.0, "ZBL": 244.0}}, "Cs on F": {"energy_in_the_laboratory_eV": 7996, "eV_Å²": {"r²SCAN": 1750.0, "ZBL": 1710.0}}}}, {"energy_eV": 3000, "area_Å²": {"r²SCAN": 0.463, "LDA": 0.461, "PBE0": 0.463, "ωB97M-V": 0.464, "Hartree–Fock": 0.465, "MP2": 0.464, "CCSD(T)": 0.464, "ZBL": 0.454, "Kr–C": 0.45, "Molière": 0.49}, "formulas'_errors_in_%_of_r²SCAN's_area": {"ZBL": -2.0, "Kr–C": -2.9, "Molière": 5.8}, "nuclear_stopping": {"F on Cs": {"energy_in_the_laboratory_eV": 3429, "eV_Å²": {"r²SCAN": 348.0, "ZBL": 341.0}}, "Cs on F": {"energy_in_the_laboratory_eV": 23987, "eV_Å²": {"r²SCAN": 2430.0, "ZBL": 2380.0}}}}]}, "electronic_states": {"about": "In r²SCAN. The screening is the energy as a share of the bare nuclei's repulsion. The spin is the excess of electrons with one spin over those with the other, or 2S. Where S² is well over S(S + 1), the determinant mixes several spin states, and its spin needn't be the true ground state's. Other methods' spins are given where their lowest configuration's differs. A dipole is positive if the second atom's end is. The next configuration's energy is over the lowest's, and is given only where one that was run lies within 1 eV. It has to differ in its numbers of σ, π, δ or φ electrons, or of doubly filled orbitals.", "values": [{"distance_Å": 0.2, "screening": 0.249, "electrons": "25 σ, 28 π, 11 δ", "spin": 2, "S²": 2.0, "highest_filled_level_eV": -2.79, "dipole_D": 3.44, "spin_in_other_methods": {"LDA": 0}, "starts_tried": 21}, {"distance_Å": 0.25, "screening": 0.191, "electrons": "25 σ, 28 π, 11 δ", "spin": 2, "S²": 2.0, "highest_filled_level_eV": -2.97, "dipole_D": 2.41, "starts_tried": 19}, {"distance_Å": 0.3, "screening": 0.152, "electrons": "26 σ, 28 π, 10 δ", "spin": 2, "S²": 2.0, "highest_filled_level_eV": -3.84, "dipole_D": 3.43, "starts_tried": 19}, {"distance_Å": 0.35, "screening": 0.124, "electrons": "26 σ, 28 π, 10 δ", "spin": 2, "S²": 2.0, "highest_filled_level_eV": -1.22, "dipole_D": 1.91, "starts_tried": 24}, {"distance_Å": 0.4, "screening": 0.101, "electrons": "26 σ, 29 π, 9 δ", "spin": 2, "S²": 2.01, "highest_filled_level_eV": -1.87, "dipole_D": -0.98, "next_configuration_eV": 0.05, "starts_tried": 22}, {"distance_Å": 0.45, "screening": 0.0821, "electrons": "26 σ, 29 π, 9 δ", "spin": 2, "S²": 2.0, "highest_filled_level_eV": -2.17, "dipole_D": -0.76, "next_configuration_eV": 0.02, "starts_tried": 20}, {"distance_Å": 0.5, "screening": 0.0672, "electrons": "27 σ, 29 π, 8 δ", "spin": 2, "S²": 2.02, "highest_filled_level_eV": -3.06, "dipole_D": 0.13, "next_configuration_eV": 0.46, "starts_tried": 17}, {"distance_Å": 0.6, "screening": 0.0465, "electrons": "28 σ, 28 π, 8 δ", "spin": 0, "S²": 0.0, "highest_filled_level_eV": -3.47, "dipole_D": 3.89, "next_configuration_eV": 0.27, "starts_tried": 14}, {"distance_Å": 0.7, "screening": 0.0335, "electrons": "28 σ, 28 π, 8 δ", "spin": 0, "S²": 0.0, "highest_filled_level_eV": -3.52, "dipole_D": 4.76, "next_configuration_eV": 0.69, "starts_tried": 13}, {"distance_Å": 0.8, "screening": 0.0238, "electrons": "28 σ, 28 π, 8 δ", "spin": 0, "S²": 0.0, "highest_filled_level_eV": -3.35, "dipole_D": 3.4, "starts_tried": 12}, {"distance_Å": 0.9, "screening": 0.0163, "electrons": "28 σ, 28 π, 8 δ", "spin": 0, "S²": 0.0, "highest_filled_level_eV": -3.3, "dipole_D": 1.24, "starts_tried": 8}, {"distance_Å": 1.0, "screening": 0.0108, "electrons": "28 σ, 28 π, 8 δ", "spin": 0, "S²": 0.0, "highest_filled_level_eV": -3.36, "dipole_D": -0.05, "starts_tried": 8}, {"distance_Å": 1.1, "screening": 0.00706, "electrons": "28 σ, 28 π, 8 δ", "spin": 0, "S²": 0.0, "highest_filled_level_eV": -3.45, "dipole_D": -0.57, "starts_tried": 8}, {"distance_Å": 1.2, "screening": 0.00454, "electrons": "28 σ, 28 π, 8 δ", "spin": 0, "S²": 0.0, "highest_filled_level_eV": -3.56, "dipole_D": -0.71, "starts_tried": 6}, {"distance_Å": 1.3, "screening": 0.00283, "electrons": "28 σ, 28 π, 8 δ", "spin": 0, "S²": 0.0, "highest_filled_level_eV": -3.69, "dipole_D": -0.65, "starts_tried": 5}, {"distance_Å": 1.4, "screening": 0.00164, "electrons": "28 σ, 28 π, 8 δ", "spin": 0, "S²": 0.0, "highest_filled_level_eV": -3.9, "dipole_D": -0.38, "starts_tried": 5}, {"distance_Å": 1.5, "screening": 0.000787, "electrons": "28 σ, 28 π, 8 δ", "spin": 0, "S²": 0.0, "highest_filled_level_eV": -4.2, "dipole_D": 0.14, "starts_tried": 5}, {"distance_Å": 1.6, "screening": 0.00014, "electrons": "28 σ, 28 π, 8 δ", "spin": 0, "S²": 0.0, "highest_filled_level_eV": -4.58, "dipole_D": 0.9, "starts_tried": 5}, {"distance_Å": 1.8, "screening": -0.000759, "electrons": "28 σ, 28 π, 8 δ", "spin": 0, "S²": 0.0, "highest_filled_level_eV": -5.29, "dipole_D": 2.79, "starts_tried": 5}, {"distance_Å": 2.0, "screening": -0.00131, "electrons": "28 σ, 28 π, 8 δ", "spin": 0, "S²": 0.0, "highest_filled_level_eV": -5.59, "dipole_D": 4.69, "starts_tried": 5}]}, "convergence_with_the_basis": [{"distance_Å": 0.35, "r²SCAN_eV": {"double_zeta": 2551.9, "triple_zeta": 2520.3, "quadruple_zeta": 2514.9}, "triple_over_quadruple_in_%": 0.2}, {"distance_Å": 0.7, "r²SCAN_eV": {"double_zeta": 347.5, "triple_zeta": 341.0, "quadruple_zeta": 340.1}, "triple_over_quadruple_in_%": 0.2}, {"distance_Å": 1.2, "r²SCAN_eV": {"double_zeta": 27.63, "triple_zeta": 26.97, "quadruple_zeta": 26.87}, "triple_over_quadruple_in_%": 0.4}, {"distance_Å": 1.5, "r²SCAN_eV": {"double_zeta": 3.899, "triple_zeta": 3.74, "quadruple_zeta": 3.684}, "triple_over_quadruple_in_%": 1.5}], "against_VASP": {"about": "How close VASP's PAW files can come. These are other runs than those above: r²SCAN without spin and with Fermi smearing of 0.3 eV, for the pair and its atoms, so that both codes treat spin and occupations alike. The values are free energies. VASP had its PBE-made files, a cubic box of 11 Å and the stated cutoff. Its error is against PySCF with all electrons, and includes those of its frozen cores, its overlapping spheres, its cutoff and its box, and that of PySCF's basis. The box's reached 3.5% in tests with Cs, at 3 eV. VASP's error is given as a percentage only where the all-electron repulsion is over 3 eV. A null is a run that didn't converge or finish, as VASP's may not where its spheres overlap far.", "values": [{"distance_Å": 0.8, "all_electrons_eV": 211.6, "VASP_eV": {"F and Cs_sv at 400 eV": 235.8, "F_h_GW and Cs_sv_GW at 900 eV": 228.7}, "error_in_%": {"F and Cs_sv at 400 eV": 11.4, "F_h_GW and Cs_sv_GW at 900 eV": 8.0}}, {"distance_Å": 0.9, "all_electrons_eV": 128.3, "VASP_eV": {"F and Cs_sv at 400 eV": 149.8, "F_h_GW and Cs_sv_GW at 900 eV": 150.2}, "error_in_%": {"F and Cs_sv at 400 eV": 16.7, "F_h_GW and Cs_sv_GW at 900 eV": 17.0}}, {"distance_Å": 1.0, "all_electrons_eV": 76.61, "VASP_eV": {"F and Cs_sv at 400 eV": 93.33, "F_h_GW and Cs_sv_GW at 900 eV": 98.15}, "error_in_%": {"F and Cs_sv at 400 eV": 21.8, "F_h_GW and Cs_sv_GW at 900 eV": 28.1}}, {"distance_Å": 1.1, "all_electrons_eV": 45.37, "VASP_eV": {"F and Cs_sv at 400 eV": 57.02, "F_h_GW and Cs_sv_GW at 900 eV": 65.24}, "error_in_%": {"F and Cs_sv at 400 eV": 25.7, "F_h_GW and Cs_sv_GW at 900 eV": 43.8}}, {"distance_Å": 1.2, "all_electrons_eV": 26.57, "VASP_eV": {"F and Cs_sv at 400 eV": 34.1, "F_h_GW and Cs_sv_GW at 900 eV": 42.49}, "error_in_%": {"F and Cs_sv at 400 eV": 28.3, "F_h_GW and Cs_sv_GW at 900 eV": 59.9}}, {"distance_Å": 1.3, "all_electrons_eV": 15.12, "VASP_eV": {"F and Cs_sv at 400 eV": 19.81, "F_h_GW and Cs_sv_GW at 900 eV": 25.1}, "error_in_%": {"F and Cs_sv at 400 eV": 31.0, "F_h_GW and Cs_sv_GW at 900 eV": 66.0}}, {"distance_Å": 1.4, "all_electrons_eV": 7.973, "VASP_eV": {"F and Cs_sv at 400 eV": 10.89, "F_h_GW and Cs_sv_GW at 900 eV": 12.43}, "error_in_%": {"F and Cs_sv at 400 eV": 36.5, "F_h_GW and Cs_sv_GW at 900 eV": 55.9}}, {"distance_Å": 1.5, "all_electrons_eV": 3.342, "VASP_eV": {"F and Cs_sv at 400 eV": 5.178, "F_h_GW and Cs_sv_GW at 900 eV": 4.6}, "error_in_%": {"F and Cs_sv at 400 eV": 54.9, "F_h_GW and Cs_sv_GW at 900 eV": 37.6}}, {"distance_Å": 1.6, "all_electrons_eV": 0.227, "VASP_eV": {"F and Cs_sv at 400 eV": 1.41, "F_h_GW and Cs_sv_GW at 900 eV": 0.459}}, {"distance_Å": 1.8, "all_electrons_eV": -3.4, "VASP_eV": {"F and Cs_sv at 400 eV": -2.874, "F_h_GW and Cs_sv_GW at 900 eV": -3.275}}, {"distance_Å": 2.0, "all_electrons_eV": -5.06, "VASP_eV": {"F and Cs_sv at 400 eV": -4.787, "F_h_GW and Cs_sv_GW at 900 eV": -4.926}}]}, "run_times": ["a free atom's levels in PySCF, in r²SCAN and then Hartree–Fock, to choose its frozen core, 2 runs (1 atoms): 3 to 6 s each on 16 vCPUs (AMD EPYC).", "all-electron runs of a free atom in PySCF: a search of its configurations in r²SCAN, and then LDA, PBE0, ωB97M-V, Hartree–Fock, MP2 and CCSD(T), 2 runs (1 atoms): 6 to 73 s each on 16 vCPUs (AMD EPYC).", "all-electron runs of the pair at each distance in PySCF: a search of its configurations in r²SCAN, and then LDA, PBE0, ωB97M-V, Hartree–Fock, MP2 and CCSD(T) (2 atoms): 1,702 s on 32 vCPUs (AMD EPYC).", "a search of the pair's configurations, in all-electron Hartree–Fock in PySCF (2 atoms): 242 s on 16 vCPUs (AMD EPYC).", "all-electron r²SCAN single points without spin in PySCF, of the pair and its atoms (2 atoms): 68 s on 16 vCPUs (Intel Xeon)."]}